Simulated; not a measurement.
{"material": "amorphous SiO₂/largely crystalline HfO₂ with an oxide layer of 75% Li and 25% Ta", "family": "dipole layers between amorphous silica and largely crystalline hafnia", "design": {"dopant": "Ta", "codopant": "Li", "share": 75}, "added_cations_1e14_per_cm2": {"Li": 5.44, "Ta": 1.81}, "method": "Learned potentials made this structure. NEP89 quenched the two films, and PET-MAD relaxed them, and then, with every mass set to 25 u, melted the middle of the stack at 5000 K, held it at 3200 K for 4.5 ps, cooled it to 1400 K in 9 ps and then to 100 K, and relaxed it. r²SCAN at 500 eV (PAW, Γ point, dipole correction) then relaxed it for up to 12 steps, towards 0.12 eV/Å. Atoms tagged 0 stayed where the potentials put them, and those tagged 2 moved as one body. The undoped stacks' and crystalline oxides' values were calculated beforehand in the DFT code, with the same PAW files. A threshold shift is the vacuum step of a blank, which is the same stack with a layer of HfO₂, less this stack's.", "check_against_measurements": "This method missed its check: for six elements, differences between mean shifts were 0.32 V off, where 0.25 was allowed and predicting no change gives 0.44. That supports a large change's direction, and not its size. The other quantities are unchecked. No measured shift was compared for Li.", "limits": "There is no silicon channel, gate metal or fixed charge, and the layer was put at the interface by hand. The potentials have no explicit long-range electrostatics. PET-MAD's energies favour large dipoles more than r²SCAN's do, so it probably exaggerates differences between layers. The slab's free faces can set its gap. The melt's height is fixed by an assumed volume for each oxide, which the added thickness mostly repeats.", "note": "This is one small glass. Its step scatters from glass to glass by 0.6 to 1.2 V, depending on the layer, so only the mean of many is a prediction. A state's shares are as the DFT code divides it among the atoms, and another division would give other shares.", "zero_of_the_shifts": "The blank only adds HfO₂ to HfO₂, which should shift nothing, yet its vacuum step lies 0.26 ± 0.05 V from that of the stack with no layer, for an unknown cause. So the zero of these shifts is unsure by about that much, and those from the blank were mostly more negative than the measured ones.", "threshold_shift_of_all_cells_V": {"mean": -0.899, "standard_error": 0.077, "cells": 127, "mean_from_the_stack_with_no_layer": -0.644}, "r2SCAN": {"vacuum_step_hafnia_less_silica_eV": -0.238, "slab_gap_eV": 3.762, "highest_filled_state_shares": {"Si": 0.0, "O": 0.95, "Hf": 0.04, "Li": 0.0, "Ta": 0.01}, "lowest_empty_state_shares": {"Si": 0.26, "O": 0.66, "Hf": 0.01, "Li": 0.04, "Ta": 0.02}, "threshold_shift_V": -1.54, "largest_force_left_eV_per_angstrom": 0.983, "dopants": {"Li": {"effective_coordination_number": 2.72, "oxygen_bond_angstrom": 1.928, "share_of_its_oxygens_on_Si": 0.56, "share_of_its_oxygens_on_Hf": 0.69}, "Ta": {"effective_coordination_number": 5.76, "oxygen_bond_angstrom": 1.969, "share_of_its_oxygens_on_Si": 0.33, "share_of_its_oxygens_on_Hf": 0.67}}, "Si_O_Si_bridges": 44, "oxygens_on_one_Si": 9, "O_O_bonds": 0}, "structure_from_the_learned_potentials": {"cell_angstrom": [10.5, 10.5, 28.0], "elements": "Si O O Si O O O O O O O O O O Si O O O O Si O Si O Si O O O Si O O Si O Si Si O O O O O Si O O Si Si Si Si Si O O O O O O Si Si O O O Si Si Si Si O O O O O O Si Si O O O O O Hf O O Hf Hf O O O Hf Hf O Hf O Hf O O Hf O O O O O O O O O O Hf Hf O Hf O Hf Hf Hf O O Hf O O O O O O O O Hf O O O O O O Hf O O Hf O Hf Hf O Hf O Hf Hf Hf O O O O O O Li O Ta Li Li Li Li Ta O O O Li O", "tags": "0110000011001011011111110101001001100110111010111110011011000011000001101222211212122212221112222212212111211111211122111211212112221111222121221111111111111111", "positions_angstrom": [[5.218, 5.362, 8.091], [2.947, 4.129, 12.515], [10.319, 2.089, 9.231], [4.324, 3.213, 6.202], [1.137, 1.319, 6.018], [6.629, 0.207, 6.221], [0.399, 10.289, 8.172], [4.559, 6.758, 7.532], [2.451, 7.249, 11.222], [4.366, 6.377, 12.56], [2.836, 3.386, 5.56], [2.194, 7.564, 6.748], [1.126, 8.591, 9.857], [7.838, 1.337, 8.338], [0.999, 3.217, 9.297], [8.258, 6.24, 9.843], [4.456, 1.588, 6.331], [9.08, 9.336, 9.885], [0.539, 5.646, 12.937], [8.348, 0.034, 13.862], [5.644, 5.669, 9.639], [5.521, 9.482, 9.568], [4.477, 8.839, 10.704], [6.713, 6.868, 10.074], [0.028, 6.51, 5.6], [8.338, 9.68, 12.431], [10.154, 7.907, 7.753], [2.762, 8.622, 10.336], [5.563, 3.87, 5.326], [4.366, 4.037, 7.625], [0.833, 1.223, 14.085], [4.326, 9.26, 6.38], [7.028, 4.199, 6.028], [9.159, 5.022, 9.205], [2.402, 9.996, 11.281], [3.38, 8.829, 8.744], [7.637, 2.713, 6.236], [6.397, 8.149, 9.078], [6.508, 7.425, 11.612], [1.472, 2.885, 6.297], [3.562, 1.486, 12.354], [6.589, 10.249, 10.524], [3.181, 10.396, 12.67], [0.607, 7.782, 6.43], [2.441, 2.665, 12.05], [0.201, 0.11, 6.551], [8.138, 10.21, 10.912], [5.045, 2.142, 14.934], [9.873, 0.552, 14.006], [9.268, 10.153, 17.106], [6.003, 7.48, 14.149], [1.792, 2.91, 7.888], [9.182, 0.542, 6.24], [6.614, 2.483, 14.525], [8.702, 2.106, 9.479], [9.522, 5.233, 7.649], [8.289, 3.669, 9.521], [2.044, 2.702, 10.44], [10.381, 8.952, 8.985], [7.81, 1.194, 6.736], [5.103, 0.162, 6.773], [3.623, 8.076, 7.319], [0.228, 4.611, 9.702], [8.584, 1.279, 10.856], [5.194, 0.178, 8.38], [0.514, 9.245, 5.716], [6.644, 5.122, 7.323], [0.252, 3.848, 5.824], [9.777, 5.136, 6.062], [5.236, 7.72, 12.747], [1.074, 2.157, 12.759], [8.309, 4.967, 5.34], [0.777, 1.765, 18.572], [5.803, 8.492, 20.849], [5.804, 5.773, 20.664], [2.306, 7.028, 22.246], [2.305, 5.774, 20.664], [8.12, 4.94, 16.63], [9.463, 5.611, 18.115], [5.801, 1.772, 22.238], [7.404, 9.677, 18.922], [4.051, 0.479, 22.602], [4.069, 10.156, 19.006], [7.552, 9.61, 21.135], [0.553, 4.365, 21.152], [2.3, 3.247, 20.856], [6.619, 5.731, 15.309], [7.55, 2.92, 22.672], [9.3, 1.772, 22.24], [9.303, 3.251, 20.859], [9.366, 2.886, 17.618], [4.254, 3.37, 16.442], [5.52, 2.355, 17.733], [7.552, 8.174, 22.668], [2.296, 0.524, 20.651], [9.307, 5.779, 20.671], [9.3, 0.525, 20.652], [2.305, 8.494, 20.848], [6.419, 7.136, 16.951], [0.55, 2.919, 22.674], [5.801, 0.522, 20.65], [0.185, 8.022, 15.401], [4.053, 4.362, 21.145], [2.297, 0.386, 18.35], [0.632, 4.491, 18.928], [5.55, 6.016, 18.531], [4.054, 8.176, 22.667], [2.378, 5.743, 18.573], [10.312, 6.214, 14.746], [0.945, 3.189, 17.1], [8.933, 7.494, 17.656], [4.601, 4.98, 15.105], [5.804, 7.026, 22.247], [0.083, 5.055, 16.351], [5.818, 4.603, 17.104], [2.035, 0.022, 13.892], [7.55, 0.478, 22.607], [4.056, 5.731, 22.619], [5.927, 10.117, 16.779], [6.727, 3.984, 13.961], [7.574, 1.802, 18.881], [4.054, 9.611, 21.131], [7.607, 4.748, 19.025], [4.109, 4.616, 19.089], [7.554, 5.731, 22.625], [2.355, 6.898, 14.321], [9.304, 8.497, 20.857], [0.508, 9.829, 19.047], [9.428, 0.962, 18.611], [5.803, 3.246, 20.853], [0.561, 5.732, 22.628], [2.3, 1.772, 22.239], [2.557, 4.565, 16.88], [5.854, 0.534, 18.543], [7.513, 8.902, 16.909], [0.822, 6.968, 18.255], [0.555, 9.613, 21.133], [0.548, 0.478, 22.608], [9.306, 7.029, 22.253], [0.216, 8.643, 17.33], [7.552, 4.365, 21.15], [2.862, 2.014, 17.224], [4.051, 2.92, 22.668], [0.558, 8.175, 22.667], [7.462, 2.381, 15.903], [7.235, 1.223, 13.665], [0.917, 2.146, 15.378], [1.265, 0.604, 10.023], [8.41, 6.389, 14.432], [2.383, 6.067, 12.682], [7.788, 7.922, 13.571], [1.905, 8.82, 15.023], [4.86, 4.527, 13.301], [3.401, 6.208, 15.747], [7.394, 3.288, 17.572], [7.897, 9.431, 14.931], [1.936, 9.631, 16.854], [3.884, 6.947, 18.038], [5.19, 0.131, 15.172], [4.312, 9.272, 13.162]]}, "structure_after_r2SCAN": {"cell_angstrom": [10.5, 10.5, 28.0], "elements": "Si O O Si O O O O O O O O O O Si O O O O Si O Si O Si O O O Si O O Si O Si Si O O O O O Si O O Si Si Si Si Si O O O O O O Si Si O O O Si Si Si Si O O O O O O Si Si O O O O O Hf O O Hf Hf O O O Hf Hf O Hf O Hf O O Hf O O O O O O O O O O Hf Hf O Hf O Hf Hf Hf O O Hf O O O O O O O O Hf O O O O O O Hf O O Hf O Hf Hf O Hf O Hf Hf Hf O O O O O O Li O Ta Li Li Li Li Ta O O O Li O", "tags": "0110000011001011011111110101001001100110111010111110011011000011000001101222211212122212221112222212212111211111211122111211212112221111222121221111111111111111", "positions_angstrom": [[5.218, 5.362, 8.091], [3.455, 3.96, 12.081], [10.278, 2.117, 9.076], [4.324, 3.213, 6.202], [1.137, 1.319, 6.018], [6.629, 0.207, 6.221], [0.399, 10.289, 8.172], [4.559, 6.758, 7.532], [2.928, 7.167, 10.98], [4.831, 6.201, 12.609], [2.836, 3.386, 5.56], [2.194, 7.564, 6.748], [1.11, 8.559, 9.9], [7.838, 1.337, 8.338], [1.0, 3.151, 9.281], [8.28, 6.282, 9.767], [4.456, 1.588, 6.331], [9.056, 9.314, 9.82], [1.022, 5.526, 12.685], [9.058, -0.002, 13.804], [5.676, 5.712, 9.621], [5.591, 9.676, 9.625], [4.34, 9.547, 10.725], [6.747, 6.928, 10.007], [0.028, 6.51, 5.6], [8.769, 9.672, 12.369], [10.154, 7.907, 7.753], [2.756, 8.683, 10.308], [5.563, 3.87, 5.326], [4.366, 4.037, 7.625], [1.556, 1.117, 14.109], [4.326, 9.26, 6.38], [7.028, 4.199, 6.028], [9.186, 5.016, 9.208], [2.253, 9.731, 11.57], [3.38, 8.829, 8.744], [7.637, 2.713, 6.236], [6.276, 8.244, 9.112], [6.627, 7.556, 11.504], [1.472, 2.885, 6.297], [3.965, 1.242, 11.916], [6.728, 10.316, 10.595], [3.659, 10.153, 12.427], [0.607, 7.782, 6.43], [2.862, 2.475, 11.818], [0.201, 0.11, 6.551], [8.286, 10.234, 10.929], [5.932, 2.184, 14.968], [10.623, 0.389, 13.897], [10.251, 10.141, 17.009], [6.664, 7.353, 14.115], [1.792, 2.91, 7.888], [9.182, 0.542, 6.24], [7.481, 2.512, 14.504], [8.707, 2.133, 9.447], [9.522, 5.233, 7.649], [8.274, 3.692, 9.533], [2.052, 2.49, 10.36], [10.381, 8.952, 8.985], [7.81, 1.194, 6.736], [5.103, 0.162, 6.773], [3.623, 8.076, 7.319], [0.25, 4.565, 9.71], [8.738, 1.296, 10.828], [5.194, 0.178, 8.38], [0.514, 9.245, 5.716], [6.644, 5.122, 7.323], [0.252, 3.848, 5.824], [9.777, 5.136, 6.062], [5.659, 7.558, 12.891], [1.65, 2.109, 12.808], [8.309, 4.967, 5.34], [1.771, 1.75, 18.54], [6.842, 8.472, 20.778], [6.843, 5.753, 20.593], [3.346, 7.008, 22.175], [3.344, 5.754, 20.593], [9.124, 4.955, 16.555], [10.476, 5.616, 18.033], [6.84, 1.752, 22.166], [8.436, 9.672, 18.856], [5.09, 0.459, 22.531], [5.082, 10.186, 18.937], [8.591, 9.59, 21.064], [1.592, 4.345, 21.081], [3.34, 3.227, 20.784], [7.521, 5.733, 15.3], [8.589, 2.899, 22.601], [10.339, 1.752, 22.169], [10.342, 3.23, 20.788], [10.362, 2.878, 17.559], [5.219, 3.425, 16.534], [6.539, 2.373, 17.729], [8.591, 8.154, 22.597], [3.336, 0.504, 20.58], [10.346, 5.758, 20.599], [10.339, 0.505, 20.58], [3.344, 8.474, 20.777], [7.374, 7.146, 16.928], [1.59, 2.899, 22.602], [6.84, 0.501, 20.579], [1.137, 8.001, 15.319], [5.092, 4.342, 21.073], [3.292, 0.371, 18.299], [1.647, 4.494, 18.862], [6.576, 6.01, 18.52], [5.094, 8.156, 22.596], [3.412, 5.796, 18.53], [11.161, 6.2, 14.658], [1.91, 3.173, 17.076], [9.934, 7.484, 17.58], [5.478, 4.96, 15.128], [6.843, 7.006, 22.176], [1.057, 5.046, 16.237], [6.848, 4.612, 17.041], [2.826, 0.037, 13.886], [8.589, 0.458, 22.536], [5.095, 5.711, 22.548], [6.888, 10.125, 16.756], [7.575, 4.013, 13.921], [8.601, 1.798, 18.828], [5.093, 9.59, 21.06], [8.627, 4.739, 18.961], [5.129, 4.554, 18.95], [8.593, 5.711, 22.554], [2.813, 6.417, 14.14], [10.343, 8.477, 20.786], [1.518, 9.802, 18.964], [10.423, 0.933, 18.538], [6.842, 3.226, 20.782], [1.6, 5.712, 22.556], [3.339, 1.752, 22.168], [3.499, 4.581, 16.848], [6.877, 0.551, 18.504], [8.47, 8.896, 16.873], [1.85, 6.965, 18.132], [1.594, 9.592, 21.062], [1.587, 0.457, 22.537], [10.345, 7.009, 22.182], [1.203, 8.643, 17.237], [8.592, 4.344, 21.078], [3.829, 2.008, 17.162], [5.09, 2.9, 22.597], [1.597, 8.155, 22.595], [8.419, 2.411, 15.819], [8.046, 1.258, 13.609], [1.675, 1.992, 15.425], [1.107, 0.493, 10.663], [9.224, 6.497, 14.412], [2.834, 5.838, 12.371], [8.399, 7.94, 13.557], [2.83, 8.971, 15.003], [5.664, 4.573, 13.309], [3.903, 5.716, 15.349], [8.413, 3.289, 17.502], [8.675, 9.38, 14.876], [2.934, 9.637, 16.773], [4.946, 7.046, 18.372], [5.779, 0.284, 15.425], [4.69, 8.959, 13.137]]}, "run_times": ["melt and quench of 2 cells with the learned potential PET-MAD, 64 runs (160 atoms): 2,686 to 5,239 s each on 4 vCPUs (AMD EPYC, Intel Xeon).", "r²SCAN relaxation, 127 runs (160 atoms): 99 to 911 s each on 16 vCPUs (AMD EPYC, Intel Xeon).", "HSE06 single point, 3 runs (160 atoms): 622 to 738 s each on 16 vCPUs (Intel Xeon)."]}